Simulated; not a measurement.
{"formula": "Nb3Ge", "space_group": "Pm-3n", "property": "sound speeds, the Debye temperature, and rough estimates of the thermal conductivity", "method": {"name": "Christoffel's equation for sound, starting from the crystal as relaxed in PBE", "program": "dft", "run_in": "PBE", "by_quantity": ["Debye temperature, longitudinal speed of sound, transverse speed of sound: PBE, from the elastic constants"], "in_general": "The elastic constants, from strained cells in the ground state's own method, give the speeds and the Debye temperature. Cahill's model gives the conductivity of a glass, and Slack's formula a rough one for the crystal, with no scattering calculated and the anharmonicity guessed from Poisson's ratio. In our test on 51 measured crystals, with r²SCAN's elastic constants, Slack's was typically off by a factor of 2.6, either way. The ground state's own program gives the stresses. Our own scripts fit the elastic constants to them, and apply the published formulas."}, "values": {"longitudinal_sound_speed_of_a_polycrystal_in_km/s": 5.44, "shear_sound_speed_of_a_polycrystal_in_km/s": 2.61, "Debye_mean_of_the_sound_speeds_in_km/s": 2.93, "highest_sound_speed_in_any_direction_in_km/s": 5.45, "lowest_sound_speed_in_any_direction_in_km/s": 2.6, "acoustic_impedance_of_a_polycrystal_in_MRayl": 46.2, "Debye_temperature_from_the_elastic_constants_in_K": 338, "least_lattice_thermal_conductivity_at_300_K_by_Cahill's_model_in_W/(m_K)": 0.8, "lattice_thermal_conductivity_at_300_K_by_Slack's_formula_in_W/(m_K)": null}, "structure": {"cell": {"a": 5.163}, "sites": [["Nb", "6c", 0.25, 0, 0.5], ["Ge", "2a", 0, 0, 0]], "relaxed_in": "PBE", "starting_structure": "a calculated one from the Materials Project"}, "notes_on_the_results": {"notes": ["Sound, from the elastic constants by the DFT code's PBE: in a polycrystal 5.44 km/s lengthwise and 2.61 in shear, from a bulk modulus of 174 GPa, a shear modulus of 57.6 GPa and a density of 8.48 g/cm³. Its acoustic impedance is 46.2 MRayl.", "The three waves' speeds in km/s are 5.45, 2.60 and 2.60 along a. Over all directions they range from 2.60 to 5.45.", "Debye temperature: 338 K, from a mean speed of 2.93 km/s, which is over the single crystal's directions and weights the slowest waves most.", "Cahill's model gives 0.80 W/(m K) at 300 K for the conductivity that its lattice would have as a glass, which is roughly the least that it could have.", "In PBE it is a metal, whose electrons carry and scatter heat, so Slack's estimate is left out."]}, "run_times": {"this_calculation": ["PBE relaxation in a fixed cell for the elastic constants, 2 runs (8 atoms, 13×13×13 k-mesh, 6 steps): 31 to 44 s each on 16 vCPUs (AMD EPYC)."]}}